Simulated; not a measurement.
{"formula": "Zn4MnTe5", "space_group": "Cm", "property": "electronic permittivity and Born charges", "method": {"name": "HSE06 perturbation theory, with the ions held, on the structure from r²SCAN+rVV10, in its magnetic order and averaged over that order's domains", "program": "dft", "known_error": "In our tests of HSE06 on 15 magnetic insulators, beside four in which it gave no value or didn't finish, the electronic permittivity was typically 6% from the measured one, and no crystal's mean error was much over 10%, except in two compounds of Eu, whose values were 20 and 51% too high."}, "notes": ["The indices and the reflectance, at normal incidence, hold well below the gap and above the vibrations, and the polarisability is by Clausius and Mossotti's relation. A single permittivity is a mean over directions, and the single index and the reflectance follow from the mean electronic permittivity. The principal indices are listed lowest first, and the birefringence is their spread.", "Tensors have x along a and y in the plane of a and b, and a Born tensor is that of the atom at its site's listed position, with a row for each direction of the field. An element's sites are numbered in the structure's order.", "The structure's stability wasn't tested in HSE06.", "The values leave out spin–orbit coupling.", "The remaining notes are on the crystal's structure and ground state.", "Without a U, the gap in r²SCAN+rVV10 of a compound with moments on an open d shell can be several times too narrow.", "With spin–orbit coupling a gap in r²SCAN+rVV10 is usually too narrow, so it needn't be nearer the real one than the gap without.", "r²SCAN+rVV10 can choose the wrong magnetic order, or give one to a crystal that really has none."], "caution": "Some of these results are doubtful; see the notes after them.", "structure": {"cell": {"a": 14.362, "b": 4.313, "c": 10.618, "beta": 119.38}, "sites": [["Zn", "2a", 0, 0, 0], ["Zn", "2a", 0.1998, 0, 0.7959], ["Zn", "2a", 0.403, 0, 0.6063], ["Zn", "2a", 0.6041, 0, 0.4026], ["Mn", "2a", 0.802, 0, 0.2013], ["Te", "2a", 0.0065, 0, 0.2525], ["Te", "2a", 0.1969, 0, 0.0425], ["Te", "2a", 0.4003, 0, 0.8526], ["Te", "2a", 0.6002, 0, 0.6486], ["Te", "2a", 0.8039, 0, 0.458]], "relaxed_in": "r²SCAN+rVV10", "starting_structure": "a guess, made by putting other elements into another crystal's structure, and relaxing or resizing it with learned potentials"}, "values": {"electronic_permittivity": 7.08, "refractive_index": 2.66, "principal_refractive_indices": [2.657, 2.663, 2.663], "birefringence": 0.006, "reflectance_below_the_gap": 0.206, "electronic_polarisability_Å3_per_formula_unit": 45.8, "electronic_permittivity_tensor": [[7.06, 0, 0.01], [0, 7.09, 0], [0.01, 0, 7.08]], "born_charges_e": [{"site": "Zn1", "mean": 2.03, "tensor": [[2.0, 0, 0.05], [0, 2.04, 0], [-0.04, 0, 2.04]]}, {"site": "Zn2", "mean": 2.02, "tensor": [[2.01, 0, 0.02], [0, 2.05, 0], [0.04, 0, 1.99]]}, {"site": "Zn3", "mean": 2.01, "tensor": [[2.06, 0, -0.02], [0, 2.01, 0], [-0.07, 0, 1.97]]}, {"site": "Zn4", "mean": 2.02, "tensor": [[2.01, 0, -0.06], [0, 2.02, 0], [0.05, 0, 2.03]]}, {"site": "Mn", "mean": 1.77, "tensor": [[1.76, 0, 0.05], [0, 1.68, 0], [0.05, 0, 1.86]]}, {"site": "Te1", "mean": -1.99, "tensor": [[-1.96, 0, -0.01], [0, -1.98, 0], [-0.03, 0, -2.02]]}, {"site": "Te2", "mean": -1.95, "tensor": [[-1.97, 0, -0.03], [0, -1.86, 0], [-0.02, 0, -2.01]]}, {"site": "Te3", "mean": -1.97, "tensor": [[-1.97, 0, -0.04], [0, -1.99, 0], [0.03, 0, -1.95]]}, {"site": "Te4", "mean": -1.98, "tensor": [[-2.0, 0, 0.04], [0, -2.02, 0], [-0.01, 0, -1.91]]}, {"site": "Te5", "mean": -1.97, "tensor": [[-1.95, 0, 0], [0, -1.96, 0], [0, 0, -2.0]]}]}, "ground_state": {"method": "r²SCAN+rVV10", "program": "dft", "energy_above_hull_meV_per_atom": 11, "magnetic_order": "antiferromagnetic"}, "notes_on_the_results": {"notes": ["Those differ slightly, which adds to the error of any difference between the runs, and can by itself fail a check.", "The field's first k-mesh was too coarse, so HSE06's response is from a finer one.", "The remaining notes are on the crystal's structure and ground state.", "The ground state's band edges weren't searched for again with spin–orbit coupling, so its gap with that may be too wide."]}, "run_times": {"this_property": ["HSE06 single point (20 atoms, 12 k-points, spin-polarised): 1.7 min on 16 vCPUs (Intel Xeon).", "HSE06 DFPT permittivity and Born charges with their ground state (20 atoms, 12 k-points, spin-polarised): 57 min on 32 vCPUs (Intel Xeon).", "PBEsol+U single point (20 atoms, 18 k-points, spin-polarised): 44 s on 4 vCPUs (Intel Xeon).", "PBEsol+U single point (20 atoms, 80 k-points, spin-polarised): 39 s on 16 vCPUs (Intel Xeon).", "PBEsol+U single point with band energies, 2 runs (20 atoms, 80 k-points, spin-polarised): 64 s (bands at 7 k-points) and 7.4 min (bands at 106 k-points) on 16 vCPUs (Intel Xeon).", "PBEsol+U DFPT permittivity and Born charges with their ground state (20 atoms, 12 k-points, spin-polarised): 13 min on 16 vCPUs (Intel Xeon).", "PBEsol+U DFPT permittivity and Born charges with their ground state (20 atoms, 60 k-points, further k-points of its own for the field's response, spin-polarised): 17 min on 16 vCPUs (Intel Xeon).", "HSE06 DFPT permittivity and Born charges with their ground state (20 atoms, 36 k-points, further k-points of its own for the field's response, spin-polarised): 2.1 h on 32 vCPUs (Intel Xeon).", "Together these used 109 vCPU-hours."]}}